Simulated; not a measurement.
{"formula": "CoPd7", "space_group": "Fm-3m", "property": "optical response and colour of a metal", "method": {"name": "r²SCAN", "program": "dft", "known_error": "In our tests on 21 metals, its reflectance near 633 nm missed the measured one by 4 percentage points in the median, but by 19 to 28 in copper, TiN and AuAl₂, and in an earlier test by 38 in VN."}, "notes": ["The spectrum is that of independent particles, without local fields or spin–orbit coupling. The free electrons' damping isn't calculated, but taken as 0.1 eV. The transitions between bands are smeared by 0.1 eV, and their lifetimes, which would smooth peaks and dips, are left out.", "A reflectance is a flat surface's at normal incidence, and the colour is that of its mirror reflection in daylight. They and ε are means over polarisations. The film is free-standing and has that mean ε, and the sunlight is AM1.5G. The sphere is far smaller than the wavelength, and a value for a range is a mean over photon energy.", "These are the figures of the magnetic order that is given, and can change much with that order. The plasma energy and colour can be far off if the moments are false.", "The lowest plasmon is taken as the first energy at which ε₁ rises through zero with an ε₂ under 2, or under 5 if that zero is sharp. The strongest peak of energy loss can lie far higher.", "The remaining notes are on the crystal's structure and ground state.", "r²SCAN puts the magnetic metals Cr, Fe and Co too low in energy beside many of their compounds, so one that has been made can seem unstable, most of all where that element is among its competing phases.", "r²SCAN can give a metal moments that are too large, or that the real one lacks, and can choose the wrong order."], "values": {"unscreened_plasma_energy_of_free_electrons_eV": 6.42, "lowest_plasmon_eV": 7.69, "interband_onset_eV": null, "reflectance_percent": {"450 nm": 64, "550 nm": 67, "633 nm": 71, "650 nm": 71}, "permittivity_at_633_nm": {"ε1": -15, "ε2": 20}, "interband_ε2": {"0.5 eV": 74, "0.75 eV": 48, "1 eV": 43, "1.25 eV": 34, "1.5 eV": 27, "2 eV": 18, "3 eV": 10, "5 eV": 5.4}, "plasmonic_quality_−ε1/ε2_at_633_nm": 0.76, "colour_CIELAB": {"L*": 86, "a*": 1, "b*": 4, "C*": 4}, "sunlight_absorbed_by_an_opaque_piece_percent": 27, "daylight_through_a_10_nm_film_percent": 23, "absorption_of_a_small_sphere_in_water_um2_per_um3": {"400 to 700 nm": 16, "700 to 1350 nm": 3.2}, "mean_interband_ε2_from_800_to_2500_nm": 42}, "structure": {"cell": {"a": 7.766}, "sites": [["Co", "4a", 0, 0, 0], ["Pd", "4b", 0.5, 0.5, 0.5], ["Pd", "24d", 0, 0.25, 0.25]], "relaxed_in": "r²SCAN", "starting_structure": "a calculated one from the Open Quantum Materials Database"}, "ground_state": {"method": "r²SCAN", "program": "dft", "energy_above_hull_meV_per_atom": 12, "magnetic_order": "ferromagnetic"}, "notes_on_the_results": {"notes": ["The DFT code chose how many empty bands to sum for the spectrum, and its ε₁ includes the higher ones' part at each photon energy. The spectrum's run starts from the saved density of an earlier SCF, which was checked to have the ground state's energy and moments. That SCF may have taken several tries, with other starts or solvers. Those count in the run's time, but not in its input, iterations or warnings.", "With the transitions between bands, the lowest plasmon lies at 7.69 eV, where the mean ε₁ rises through zero and ε₂, with the free electrons' part, is 1.7.", "The mean ε₂ of the transitions between bands is already over 1 at 0.3 eV, the lowest energy that is looked at, so no onset is given. A clear window, in which it stays under 1 just above the plasmon, is looked for only where the plasmon lies under 5 eV.", "The absorption of a small sphere of it in water has no strong, clear peak between 0.5 and 5 eV, but rises to 96 μm² per μm³ by 5 eV. The sphere's plasmon needs ε₁ near −3.5 and a small ε₂."]}, "run_times": {"this_property": ["r²SCAN single point with independent-particle optics (8 atoms, 9×9×9 k-mesh, k·p interpolation between the k-points, spin-polarised): 37 min on 16 vCPUs (Intel Xeon)."]}}